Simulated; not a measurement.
{"formula": "CaZnGe2N4", "space_group": "I-4", "property": "elastic stiffness", "method": {"name": "r²SCAN, from the stresses under strains of about 1% with the atoms relaxed, at 0 K", "program": "dft", "known_error": "In our tests of r²SCAN on semiconductors and insulators without moments, the bulk modulus was typically 6% from the measured one (167 crystals), and the shear modulus 4%, mostly too high (57)."}, "notes": ["The constants are the independent ones, in Voigt's notation, with x along a and y in the plane of a and b.", "The first three moduli are a polycrystal's, as Hill's means of Reuss's and Voigt's bounds, and they give the sound speeds and the Debye temperature. The hydrostatic bulk modulus is a single crystal's, in the limit of zero pressure. The minimum conductivity is Cahill's estimate of what vibrations alone would carry in the same solid fully disordered, at high temperature, and isn't the crystal's.", "An elastically stable crystal can still have unstable vibrations.", "The remaining notes are on the crystal's structure and ground state.", "The gap in r²SCAN is typically 20 to 30% too narrow, by our tests."], "caution": "Some of these results are doubtful; see the notes after them.", "structure": {"cell": {"a": 4.967, "c": 8.058}, "sites": [["Ca", "2a", 0, 0, 0], ["Zn", "2c", 0, 0.5, 0.25], ["Ge", "2b", 0, 0, 0.5], ["Ge", "2d", 0, 0.5, 0.75], ["N", "8g", 0.192, 0.2313, 0.6361]], "relaxed_in": "r²SCAN", "starting_structure": "a calculated one from the Open Quantum Materials Database"}, "values": {"bulk_modulus_GPa": 143, "shear_modulus_GPa": 59.6, "young_modulus_GPa": 157, "poisson_ratio": 0.32, "elastically_stable": true, "elastic_constants_GPa": {"C11": 269, "C12": 101, "C13": 131, "C33": 131, "C44": 109, "C66": 58.3, "C16": -0.2}, "density_g_per_cm3": 5.12, "hydrostatic_bulk_modulus_GPa": 131, "bulk_modulus_bounds_GPa": [131, 155], "shear_modulus_bounds_GPa": [43.8, 75.5], "universal_anisotropy_index": 3.8, "bulk_over_shear_modulus": 2.4, "young_moduli_along_x_y_z_GPa": [130, 130, 37.7], "linear_compressibilities_along_x_y_z_per_TPa": [-0.02, -0.02, 7.67], "longitudinal_sound_speed_km_per_s": 6.59, "transverse_sound_speed_km_per_s": 3.41, "mean_sound_speed_km_per_s": 3.82, "debye_temperature_K": 491, "minimum_lattice_thermal_conductivity_W_per_m_K": 1.4}, "ground_state": {"method": "r²SCAN", "program": "dft", "energy_above_hull_meV_per_atom": 83, "magnetic_order": "none"}, "notes_on_the_results": {"notes": ["The crystal is so anisotropic that its polycrystal's shear modulus, and what follows from that, is only a rough guide."]}, "run_times": {"this_property": ["r²SCAN relaxation in a fixed cell for the elastic constants, 4 runs (8 atoms, 6×6×6 k-mesh): from 18 s (4 steps) to 34 s (5 steps) on 16 vCPUs (Intel Xeon), summing to 99 s.", "r²SCAN relaxation in a fixed cell for the elastic constants (8 atoms, 6×6×6 k-mesh, 2 steps): 20 s on 4 vCPUs (Intel Xeon).", "Together these used 28 vCPU-minutes."]}}